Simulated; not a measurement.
{"formula": "Ba2GeSe5", "space_group": "P2_1/c", "property": "spin–orbit splittings at the band edges", "method": {"name": "r²SCAN with spin–orbit coupling", "program": "dft", "known_error": "In our tests on 11 semiconductors with no atom heavier than tellurium, r²SCAN's split-off energies were typically 5% under the measured ones (in Carrier and Wei, arXiv:cond-mat/0403409), while its gaps are usually too narrow, and its spin splittings have had only one test against measurement (Sakano et al., arXiv:1205.3005)."}, "notes": ["The bands, and so the gap, were made self-consistent with spin–orbit coupling, with no atom moved.", "The crystal has an inversion, which with time reversal keeps every level twofold, so no band's spins are split.", "Coordinates of k are in the reciprocal axes of the conventional cell.", "The remaining notes are on the crystal's structure and ground state.", "The gap in r²SCAN+rVV10 is typically 20 to 30% too narrow, by our tests."], "structure": {"cell": {"a": 9.339, "b": 8.816, "c": 12.459, "beta": 113.45}, "sites": [["Ba", "4e", 0.035, 0.1241, 0.3441], ["Ba", "4e", 0.4244, 0.1349, 0.1748], ["Ge", "4e", 0.339, 0.7044, 0.9839], ["Se", "4e", 0.0599, 0.2418, 0.5998], ["Se", "4e", 0.1539, 0.5867, 0.4517], ["Se", "4e", 0.2707, 0.6294, 0.7884], ["Se", "4e", 0.2854, 0.5165, 0.0966], ["Se", "4e", 0.4158, 0.1854, 0.9082]], "relaxed_in": "r²SCAN+rVV10", "starting_structure": "a guess, made by putting other elements into another crystal's structure, and relaxing or resizing it with learned potentials"}, "values": {"r²SCAN_gap_without_the_coupling_eV": 1.52, "r²SCAN_gap_with_the_coupling_eV": 1.48, "valence_top_at": "zone-boundary point k = (0.5, 0, 0)", "conduction_bottom_at": "zone-boundary point k = (0.5, 0, 0)", "valence_spin_splitting_meV": 0, "valence_spin_splitting_coefficient_α_eV_Å": 0, "conduction_spin_splitting_meV": 0, "conduction_spin_splitting_coefficient_α_eV_Å": 0}, "ground_state": {"method": "r²SCAN+rVV10", "program": "dft", "energy_above_hull_meV_per_atom": 0, "magnetic_order": "none"}, "notes_on_the_results": {"notes": ["Without the coupling, neither edge is a threefold level that lies clear of the other bands, so no split-off energy is given."]}, "run_times": {"this_property": ["r²SCAN single point (32 atoms, 12 k-points): 25 s on 4 vCPUs (AMD EPYC).", "r²SCAN single point (32 atoms, 48 k-points): 27 s on 16 vCPUs (AMD EPYC).", "r²SCAN single point with band energies, 2 runs (32 atoms, 12 k-points): 29 s (bands at 34 k-points) and 51 s (bands at 60 k-points) on 16 vCPUs (AMD EPYC).", "r²SCAN+SOC single point with band energies (32 atoms, 12 k-points, with a search for the band edges over many further k-points): 89 s on 16 vCPUs (AMD EPYC).", "Together these used 54 vCPU-minutes."]}}